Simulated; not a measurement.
{"formula": "CaAlF5", "space_group": "C2/c", "property": "point defect", "of": {"defect": "Mg on Al's site"}, "method": {"name": "HSE06 supercell at one k-point, with the atoms held where r²SCAN left them after a search in PBEsol, and corrected for its size", "program": "VASP 6.6.1, with our DFT code for the band gap and the permittivities, and pydefect 0.10.1 for the correction", "known_error": "Only two deep acceptors' levels were checked, which were 0.06 and 0.13 eV deeper than measured; it binds localised holes less deeply than our study in r²SCAN, by up to 2 eV in the widest gaps."}, "notes": ["Charges from +1 to −1 were calculated, in a supercell of 70 atoms whose images lie 9.7 Å apart. There, at one mean-value k-point, away from Γ, VASP relaxed nine defect structures with PBEsol, and then, with r²SCAN, the best at each charge that the defect held. A relaxation stops, often at its first step in the second functional, once it is predicted to gain under 4 meV more in the first or 8 meV in the second, and that gain is counted. One that runs out of steps may have up to 50 meV left. The size correction (after Kumagai and Oba) uses a static permittivity of 4.4 to 6.6 by axis.", "Only the nearest neighbours are listed, so longer bonds may be left out.", "The remaining notes are on the crystal's structure and ground state.", "The gap of a halide in r²SCAN is typically 25 to 35% too narrow, by our tests."], "caution": "Some of these results are doubtful; see the notes after them.", "structure": {"cell": {"a": 8.722, "b": 6.311, "c": 7.324, "beta": 114.95}, "sites": [["Ca", "4e", 0, 0.4553, 0.25], ["Al", "4a", 0, 0, 0], ["F", "4e", 0, 0.0598, 0.25], ["F", "8f", 0.0123, 0.2836, 0.9725], ["F", "8f", 0.2219, 0.0188, 0.6139]], "relaxed_in": "r²SCAN", "starting_structure": "a measured one from the Crystallography Open Database"}, "values": {"host_band_gap_eV": 9.63, "stable_charges": [0, -1], "further_charges_may_be_stable": true, "transition_levels": [{"charges": "0/-1", "above_valence_band_eV": 1.54, "below_conduction_band_eV": 8.09}]}, "ground_state": {"method": "r²SCAN", "program": "our DFT code", "energy_above_hull_meV_per_atom": 5, "magnetic_order": "none"}, "notes_on_the_results": {"notes": ["VASP then ran HSE06 on two of the defect's structures and on the perfect cell, with the atoms held. Those are the states that were stable in r²SCAN or might become so, and the hybrid hasn't tested any other charge. The valence-band top is the perfect cell's highest level, moved by r²SCAN's step from its k-point to the true top, and the gap of 9.6 eV is HSE06's by our DFT code.", "As the Fermi level rises through the gap, the defect's charge goes from 0 to −1. (0/−1) lies 1.54 eV above the valence-band top and 8.09 eV below the conduction-band bottom. No positive state was found to be stable in the gap (but no starting structure put a second hole into the first one's distortion).", "Counting from the valence-band top, the study from r²SCAN's energies, in the same gap, has (0/−1) at 3.28 eV. That study's energy at a charge of 0 isn't plain r²SCAN's, whose self-interaction tends to spread a carrier. The trapped hole's energy is taken from its orbital, as calculated in the same structure without that carrier.", "At a charge of −1, it has 6 F at 1.89 to 2.00 Å, where Al had 6 F at 1.76 to 1.87 Å. At a charge of 0, with one unpaired electron and 97% of the atoms' spin on two F, it has 6 F at 1.82 to 2.00 Å, where Al had 6 F at 1.76 to 1.87 Å.", "With self-interaction taken out, the study in r²SCAN traps a hole 3.28 eV from the valence-band top, at a charge of 0. Methods can differ by half an eV or more on such a carrier, even on one structure.", "HSE06 often makes so wide a gap too narrow, by a few tenths of an eV or, in the widest, by over 2 eV, so levels may lie further from one edge or both than is given, and one just inside the true gap may be missed."]}, "run_times": {"this_property": ["Our DFT code, r²SCAN single point (14 atoms, 60 k-points): 7 s on 4 vCPUs (AMD EPYC).", "Our DFT code, HSE06 single point with band energies (14 atoms, 32 k-points, bands at 2 k-points): 44 s on 16 vCPUs (AMD EPYC).", "Our DFT code, r²SCAN single point with band energies (14 atoms, 100 k-points, bands at 4 k-points): 11 s on 4 vCPUs (AMD EPYC).", "Our DFT code, r²SCAN DFPT Γ-point phonons, permittivity and Born charges with their ground state (14 atoms, 60 k-points, further k-points of its own for the field's response): 19 s on 16 vCPUs (AMD EPYC).", "pydefect, finite-size charge corrections, 19 runs: 2 to 4 s each on 4 vCPUs (AMD EPYC), summing to 51 s.", "Its runs, timed or not, include those on the perfect crystal, and the semilocal search for the defect's structures."]}}